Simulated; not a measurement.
{"formula": "NiRh6Zn", "space_group": "C2/m", "property": "magnetocrystalline anisotropy and orbital moments", "method": {"name": "r²SCAN with spin–orbit coupling, in the projected form, by second variation, summed by tetrahedra", "program": "dft", "known_error": "On 20 ferromagnetic metals in our tests, given their measured structures and orders, it had the measured easy direction for 16 and the anisotropy constant within a factor of two for 10, but another order can reverse its sign. r²SCAN has no unique form for spins that can tilt. On 60 random magnets with small cells, in the DFT code but with smearing, older PAW data and coarser k-meshes, the spin–orbit part in its multicollinear form, which we trust less, differed from the projected form's by a median of 21%, and had the other sign for 6. In the projected form, second variation came within 10% of self-consistent runs for 56 of the 58 of those that had both."}, "notes": ["The anisotropy is for 0 K, and includes the dipolar energy. We haven't tested the orbital moments against measurements.", "An element's sites are numbered as they come in the structure.", "The remaining notes are on the crystal's structure and ground state.", "r²SCAN can give a metal moments that are too large, or that the real one lacks, and can choose the wrong order."], "caution": "Some of these results are doubtful; see the notes after them.", "values": {"anisotropy_constant_MJ_per_m3": 0.14, "anisotropy_energy_meV_per_magnetic_atom": 0.096, "easy_axis": "b", "hard_axis": "[0.68 0 1]", "direction_is_clear_of_the_k_point_error": false, "spin_magnetisation_T": 0.19, "orbital_moments_μB": {"spins along b": {"Ni": 0.057, "Rh1": 0.008, "Rh2": 0.019, "Rh3": 0.001}, "spins along [2 0 −1]": {"Ni": 0.063, "Rh1": 0.008, "Rh2": 0.017, "Rh3": 0.005}}}, "structure": {"cell": {"a": 8.415, "b": 3.763, "c": 7.534, "beta": 116.61}, "sites": [["Ni", "2a", 0, 0, 0], ["Rh", "4i", 0.25, 0, 0.3737], ["Rh", "4i", 0.2492, 0, 0.8755], ["Rh", "4i", 0.4991, 0, 0.7561], ["Zn", "2c", 0, 0, 0.5]], "relaxed_in": "r²SCAN", "starting_structure": "a calculated one from the Alexandria database"}, "ground_state": {"method": "r²SCAN", "program": "dft", "energy_above_hull_meV_per_atom": 22, "magnetic_order": "ferromagnetic"}, "notes_on_the_results": {"notes": ["Spin–orbit coupling is added to the collinear state by second variation. In r²SCAN the spin moments within atomic spheres are Ni 0.93, Rh1 0.10, Rh2 0.23, Rh3 0.16 μB.", "The easiest direction comes out as b. Spins along [2 0 −1] cost 0.096 meV per magnetic atom more, and along [0.68 0 1], the hardest, 0.301. The barrier between the first two is K = 0.144 MJ/m³, to within about 0.084 from the k-points and how they are summed. K is too near its error, so which direction is easier isn't settled.", "In meV per magnetic atom, the energy along [2 0 −1] less that along b is made of +0.063 from spin–orbit coupling in second variation with smearing, +0.032 from removing the smearing and +0.000 from the dipolar fields between the atoms (without a sample's shape). Half the change in each element's spin–orbit energy is Ni +0.097, Rh −0.043, Zn +0.001. That splits what two elements cause together equally between them, and would add up to the first part if second order were exact. The shares leave out what removing the smearing adds, so they are at best a rough guide to which element causes the anisotropy.", "Orbital moments are means over a site's atoms, projected on orthogonalised (Löwdin) atomic orbitals, in second variation, and positive where parallel to the atom's spin.", "The anisotropy field 2|K|/M would be 1.86 T and the hardness 2.18, but no field, magnetic hardness or energy product is given as a value, since K's sign isn't settled.", "The dipolar part is summed over the spin density of the run without spin–orbit coupling. It leaves out each atom's field on itself, taking an atom to be all the points that lie nearest to it. With touching spheres as the atoms, it would be +0.001 meV per magnetic atom, in place of +0.000.", "In its projected form, r²SCAN sees the spin density only along the direction that is being tested, so a tilt of the spins away from that direction has no exchange field.", "The finest k-mesh has 3,200 points. The directions' energies are summed on it by tetrahedra, which have no smearing but converge more slowly with the k-mesh. The density, the spin and orbital moments and the elements' shares have a Gaussian smearing of 0.1 eV. The PAW data and the cutoff, of 528 eV, are the defaults of the DFT code."]}, "run_times": {"this_property": ["r²SCAN single point (8 atoms, 400 k-points, spin-polarised): 29 s on 8 vCPUs (Intel Xeon).", "NumPy and SciPy, dipolar sum over the spin density: 3 s on 8 vCPUs (Intel Xeon).", "r²SCAN single point with force-theorem magnetic anisotropy, continued from the converged state (8 atoms, 400 k-points, 3,200-point k-mesh for the non-self-consistent bands, spin-polarised): 4.5 min on 8 vCPUs (Intel Xeon).", "Together these used 41 vCPU-minutes."]}}